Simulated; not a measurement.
{"formula": "CaAg4", "space_group": "I4/m", "property": "orbital make-up of the electronic states", "method": {"name": "r²SCAN, with Löwdin's projections of the states", "program": "our DFT code", "known_error": "In our tests on 61 crystals, our DFT code and VASP agreed within 0.05 eV on a centre and 1 point on a share nine times in ten, but another choice of orbitals often changes a share by 10 to 60% of itself, and typically moves a centre by 0.1 eV, or by 0.3 for an early metal's d and 0.7 for a metal's p."}, "notes": ["Our DFT code projects the states on free atoms' orbitals, made orthogonal by Löwdin's method, and our own script averages over energy, so counts and shares are approximate.", "A shell's centre is the mean energy of the middle 80% of its filled states, over all its element's atoms, and its marks are the means around their 10% and 90% points. Its count includes its share of the bonds, so a formally empty shell has one too.", "Energies are from the Fermi level, and states are counted down to −12 eV. A shell may have gaps between its marks, so its centre is a mean and needn't be a level. Weight in a distant band can pull a mark far out, and the centre too.", "Densities of states are of both spins, and are converged to about 5%, except beside narrow peaks and in dips. Those at the Fermi level are averaged over about 0.1 eV, so beside a steep edge they take in its tail.", "The empty d shell of Ca is projected on for the shares, and not for the counts.", "The d shell of Ca is wide enough to take in part of the neighbours' states, so its weight at the Fermi level can be too high."], "caution": "Some of these results are doubtful; see the notes after them.", "values": {"filled_shells": {"Ag 4d": {"electrons_per_atom": 9.9, "centre_eV": -4.88, "lower_mark_eV": -5.9, "upper_mark_eV": -3.9}}, "states_at_the_fermi_level_per_eV_per_atom": 0.34, "mean_states_per_eV_per_atom_in_ranges_from_the_fermi_level": {"−1.5 to 0 eV": 0.29, "−0.3 to 0 eV": 0.31, "0 to 0.3 eV": 0.37, "0 to 1.5 eV": 0.3}, "shares_at_the_fermi_level_percent": {"Ca 3d": 28, "Ag 4d": 7, "the rest": 66}, "states_at_the_fermi_level_per_eV_per_atom_of_its_element": {"Ca 3d": 0.48, "Ag 4d": 0.029}}, "structure": {"cell": {"a": 6.652, "c": 4.436}, "sites": [["Ca", "2a", 0, 0, 0], ["Ag", "8h", 0.1949, 0.4179, 0]], "relaxed_in": "r²SCAN", "starting_structure": "a calculated one from the Alexandria database"}, "ground_state": {"method": "r²SCAN", "program": "our DFT code", "energy_above_hull_meV_per_atom": 45, "magnetic_order": "none"}, "notes_on_the_results": {"notes": ["Within 1.5 eV of the Fermi level the density of states, per eV and atom and averaged over about 0.1 eV, is highest (0.48) at the upper end of that range. Within 1.5 eV of the Fermi level it is lowest (0.20) at +1.10 eV.", "The rest of the states lies in shells that aren't named, such as most elements' outer s, or in no orbital, as between the atoms. At the Fermi level it is so large that the named shells are a poor description. Most metals' empty p shells aren't projected on, so their neighbours' counts and shares take in part of that weight."]}, "run_times": {"this_property": ["Our DFT code, r²SCAN single point with density of states, 2 runs (5 atoms, 10×10×10 k-mesh, 18×18×18 k-mesh for the density of states): 16 to 19 s each on 16 vCPUs (AMD EPYC).", "Of these, the runs added for the analysis of the shells (methods run: r²SCAN) used 5.1 vCPU-minutes.", "Of these, the runs added for the analysis of the Fermi level (methods run: r²SCAN) used 4.3 vCPU-minutes.", "A calculation may also rest on runs that weren't added for it."]}}